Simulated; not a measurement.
{"material": "amorphous SiO₂/largely crystalline HfO₂ with an oxide layer of 75% Y and 25% P", "family": "dipole layers between amorphous silica and largely crystalline hafnia", "design": {"dopant": "P", "codopant": "Y", "share": 75}, "added_cations_1e14_per_cm2": {"P": 1.81, "Y": 5.44}, "method": "Learned potentials made this structure. NEP89 quenched the two films, and PET-MAD relaxed them, and then, with every mass set to 25 u, melted the middle of the stack at 5000 K, held it at 3200 K for 4.5 ps, cooled it to 1400 K in 9 ps and then to 100 K, and relaxed it. r²SCAN at 500 eV (PAW, Γ point, dipole correction) then relaxed it for up to 12 steps, towards 0.12 eV/Å. Atoms tagged 0 stayed where the potentials put them, and those tagged 2 moved as one body. The undoped stacks' and crystalline oxides' values were calculated beforehand in the DFT code, with the same PAW files. A threshold shift is the vacuum step of a blank, which is the same stack with a layer of HfO₂, less this stack's. In trials with P alone, no chain of bonds joined the silica to the hafnia in 3 of 16 cells. The shift of such a cell is that of two separate faces with the oxide between them, and not of a bonded gate stack.", "check_against_measurements": "This method missed its check: for six elements, differences between mean shifts were 0.32 V off, where 0.25 was allowed and predicting no change gives 0.44. That supports a large change's direction, and not its size. The other quantities are unchecked. No measured shift was compared for P. Measured with Y alone, in other stacks: −0.14 V for 0.1 nm of its oxide, and −0.22 V for 0.7 nm (Zheng et al., IEEE Transactions on Electron Devices, 2022).", "limits": "There is no silicon channel, gate metal or fixed charge, and the layer was put at the interface by hand. The potentials have no explicit long-range electrostatics. PET-MAD's energies favour large dipoles more than r²SCAN's do, so it probably exaggerates differences between layers. The slab's free faces can set its gap. The melt's height is fixed by an assumed volume for each oxide, which the added thickness mostly repeats.", "note": "This is one small glass. Its step scatters from glass to glass by 0.6 to 1.2 V, depending on the layer, so only the mean of many is a prediction. A state's shares are as the DFT code divides it among the atoms, and another division would give other shares.", "zero_of_the_shifts": "The blank only adds HfO₂ to HfO₂, which should shift nothing, yet its vacuum step lies 0.26 ± 0.05 V from that of the stack with no layer, for an unknown cause. So the zero of these shifts is unsure by about that much, and those from the blank were mostly more negative than the measured ones.", "threshold_shift_of_all_cells_V": {"mean": -0.339, "standard_error": 0.076, "cells": 128, "mean_from_the_stack_with_no_layer": -0.074}, "r2SCAN": {"vacuum_step_hafnia_less_silica_eV": -0.576, "slab_gap_eV": 4.318, "highest_filled_state_shares": {"O": 0.96, "Si": 0.0, "Hf": 0.04, "Y": 0.0, "P": 0.0}, "lowest_empty_state_shares": {"O": 0.56, "Si": 0.04, "Hf": 0.23, "Y": 0.17, "P": 0.0}, "threshold_shift_V": -0.422, "largest_force_left_eV_per_angstrom": 0.086, "dopants": {"P": {"effective_coordination_number": 3.95, "oxygen_bond_angstrom": 1.539, "share_of_its_oxygens_on_Si": 0.12, "share_of_its_oxygens_on_Hf": 0.38}, "Y": {"effective_coordination_number": 5.45, "oxygen_bond_angstrom": 2.262, "share_of_its_oxygens_on_Si": 0.19, "share_of_its_oxygens_on_Hf": 0.75}}, "Si_O_Si_bridges": 45, "oxygens_on_one_Si": 6, "O_O_bonds": 0}, "structure_from_the_learned_potentials": {"cell_angstrom": [10.5, 10.5, 30.0], "elements": "O O Si Si Si Si O Si O O O Si O O O O O O O O Si Si Si Si O O O O O O O Si O O O O O O Si O Si O O O Si Si Si Si O O Si Si Si O O O Si O O O O O O Si Si Si O O O O O O Hf O O O Hf O Hf O O Hf Hf O Hf O O O O Hf O Hf Hf O O O O O O O O O O O O O O O O Hf O O Hf Hf O Hf O O O O Hf Hf Hf O Hf Hf Hf Hf O O O O O O Hf O O O O Hf Hf O O Hf Y Y O O Y Y O Y O O Y O O O O O O O P O P O", "tags": "0100001111100111010100100100001000100110110110111110111110110001001100001121112222212221222111221122212121111112122221121212122112112221121121211111111111111111111111", "positions_angstrom": [[1.488, 1.186, 7.193], [3.792, 1.424, 10.29], [5.208, 3.607, 6.537], [2.001, 6.512, 8.758], [0.108, 1.765, 7.888], [2.524, 10.424, 6.967], [0.525, 3.647, 11.242], [8.32, 0.862, 12.298], [3.446, 2.741, 12.548], [3.74, 0.105, 12.649], [7.116, 1.904, 12.01], [10.142, 4.735, 8.188], [2.964, 9.984, 8.486], [10.005, 8.467, 10.116], [4.645, 9.492, 10.396], [8.353, 0.339, 13.841], [0.076, 7.246, 5.394], [8.109, 7.764, 13.444], [6.92, 10.474, 6.406], [6.069, 9.205, 12.566], [5.449, 0.636, 6.74], [6.545, 5.991, 6.679], [5.034, 5.401, 12.024], [3.738, 6.014, 6.402], [5.057, 3.62, 8.154], [6.713, 3.729, 10.029], [7.717, 6.801, 5.923], [5.443, 2.107, 6.06], [2.614, 6.814, 5.57], [1.752, 9.341, 6.036], [1.837, 7.207, 10.248], [5.653, 4.68, 9.217], [9.348, 0.839, 7.378], [1.266, 7.563, 7.762], [7.543, 7.852, 10.76], [9.539, 5.99, 7.367], [3.376, 6.123, 7.987], [3.646, 8.088, 12.525], [9.768, 4.679, 11.044], [9.103, 8.836, 6.509], [4.549, 9.268, 11.995], [0.178, 1.669, 9.502], [10.342, 3.314, 7.407], [9.687, 1.651, 12.046], [7.095, 3.468, 11.575], [9.23, 7.217, 6.323], [3.175, 1.389, 11.783], [6.983, 7.871, 12.284], [4.73, 5.342, 10.405], [9.243, 4.523, 9.51], [0.375, 2.043, 11.067], [4.172, 0.146, 9.365], [3.359, 3.851, 13.703], [8.492, 4.221, 11.94], [10.225, 6.16, 11.438], [0.578, 8.365, 12.569], [0.462, 7.58, 11.125], [7.96, 9.428, 8.603], [1.596, 1.16, 11.647], [8.318, 10.221, 11.162], [6.523, 4.466, 6.111], [3.907, 4.44, 5.974], [3.986, 0.092, 6.22], [8.472, 9.014, 10.094], [1.427, 7.761, 6.145], [8.323, 10.082, 7.176], [5.898, 4.093, 12.434], [3.012, 8.525, 15.918], [5.176, 6.732, 6.212], [1.083, 5.178, 8.798], [6.45, 5.825, 8.33], [5.37, 0.556, 8.359], [7.298, 3.475, 20.614], [8.964, 2.052, 17.22], [7.477, 4.232, 22.784], [1.296, 2.317, 19.948], [9.269, 0.997, 19.248], [7.36, 4.729, 18.988], [7.478, 8.013, 24.163], [0.482, 6.766, 22.581], [3.977, 4.238, 22.793], [5.728, 5.349, 23.067], [3.976, 8.016, 24.169], [0.696, 8.116, 18.391], [5.728, 0.105, 23.076], [0.477, 4.237, 22.793], [9.227, 1.467, 24.556], [9.191, 3.006, 19.723], [2.226, 1.472, 24.563], [3.977, 2.768, 24.187], [5.728, 1.469, 24.553], [4.083, 8.39, 20.369], [7.757, 6.625, 20.177], [5.881, 0.11, 17.671], [2.228, 9.164, 24.6], [2.227, 3.917, 24.606], [5.267, 2.983, 20.16], [5.954, 5.295, 20.994], [9.224, 3.912, 24.605], [0.48, 9.491, 22.783], [3.97, 1.519, 22.6], [2.016, 3.928, 14.534], [2.226, 6.722, 24.546], [0.518, 0.015, 18.948], [7.476, 1.514, 22.598], [1.749, 1.973, 17.413], [8.352, 10.157, 18.13], [5.772, 7.511, 16.745], [8.924, 5.085, 21.022], [6.974, 8.716, 17.927], [0.089, 4.774, 18.222], [3.965, 6.767, 22.583], [10.417, 6.682, 17.286], [0.479, 8.014, 24.168], [5.729, 9.16, 24.595], [2.227, 0.11, 23.081], [7.477, 9.487, 22.777], [4.027, 6.465, 19.271], [6.299, 3.079, 16.557], [3.976, 9.491, 22.783], [8.736, 3.942, 17.745], [0.477, 2.767, 24.188], [5.382, 1.016, 19.41], [9.228, 6.717, 24.535], [0.307, 8.996, 20.327], [9.227, 5.348, 23.067], [2.227, 5.354, 23.072], [3.821, 7.202, 17.232], [5.212, 10.12, 20.737], [5.73, 3.914, 24.606], [4.51, 3.321, 14.826], [2.261, 8.921, 20.871], [5.726, 6.72, 24.534], [0.479, 1.519, 22.6], [7.477, 2.765, 24.184], [7.263, 1.57, 19.784], [9.431, 10.451, 20.944], [9.226, 9.158, 24.593], [7.872, 9.155, 15.843], [9.42, 9.114, 14.492], [9.229, 0.104, 23.076], [2.322, 5.091, 20.992], [7.476, 6.761, 22.579], [4.104, 4.72, 20.234], [7.457, 0.864, 16.278], [0.4, 4.274, 20.406], [3.732, 5.268, 12.989], [9.349, 7.681, 20.469], [7.616, 6.735, 15.508], [1.748, 9.863, 17.294], [3.323, 1.074, 19.066], [2.254, 8.916, 13.906], [3.033, 3.592, 18.741], [3.637, 8.828, 18.471], [2.157, 4.138, 16.628], [8.347, 7.162, 18.048], [4.385, 4.902, 16.705], [5.976, 6.633, 12.415], [0.63, 9.916, 15.195], [1.939, 6.231, 16.879], [6.269, 5.113, 15.068], [9.913, 7.474, 15.539], [5.43, 4.123, 15.829], [6.308, 7.981, 19.699], [2.312, 2.19, 18.842], [8.948, 5.193, 16.281]]}, "structure_after_r2SCAN": {"cell_angstrom": [10.5, 10.5, 30.0], "elements": "O O Si Si Si Si O Si O O O Si O O O O O O O O Si Si Si Si O O O O O O O Si O O O O O O Si O Si O O O Si Si Si Si O O Si Si Si O O O Si O O O O O O Si Si Si O O O O O O Hf O O O Hf O Hf O O Hf Hf O Hf O O O O Hf O Hf Hf O O O O O O O O O O O O O O O O Hf O O Hf Hf O Hf O O O O Hf Hf Hf O Hf Hf Hf Hf O O O O O O Hf O O O O Hf Hf O O Hf Y Y O O Y Y O Y O O Y O O O O O O O P O P O", "tags": "0100001111100111010100100100001000100110110110111110111110110001001100001121112222212221222111221122212121111112122221121212122112112221121121211111111111111111111111", "positions_angstrom": [[1.488, 1.186, 7.193], [3.76, 1.43, 10.238], [5.208, 3.607, 6.537], [2.001, 6.512, 8.758], [0.108, 1.765, 7.888], [2.524, 10.424, 6.967], [0.527, 3.574, 11.241], [8.292, 0.795, 12.229], [3.38, 2.777, 12.38], [3.801, 0.129, 12.604], [7.102, 1.831, 11.875], [10.142, 4.735, 8.188], [2.964, 9.984, 8.486], [9.939, 8.324, 10.053], [4.673, 9.496, 10.366], [8.282, 0.282, 13.76], [0.076, 7.246, 5.394], [8.158, 7.661, 13.211], [6.92, 10.474, 6.406], [6.063, 9.138, 12.521], [5.449, 0.636, 6.74], [6.545, 5.991, 6.679], [5.021, 5.34, 12.013], [3.738, 6.014, 6.402], [5.057, 3.62, 8.154], [6.733, 3.73, 9.99], [7.717, 6.801, 5.923], [5.443, 2.107, 6.06], [2.614, 6.814, 5.57], [1.752, 9.341, 6.036], [1.819, 7.194, 10.244], [5.653, 4.68, 9.217], [9.348, 0.839, 7.378], [1.266, 7.563, 7.762], [7.416, 7.786, 10.621], [9.539, 5.99, 7.367], [3.376, 6.123, 7.987], [3.604, 8.094, 12.418], [9.774, 4.61, 11.051], [9.103, 8.836, 6.509], [4.551, 9.256, 11.956], [0.19, 1.631, 9.492], [10.342, 3.314, 7.407], [9.668, 1.569, 11.999], [7.087, 3.416, 11.527], [9.23, 7.217, 6.323], [3.162, 1.368, 11.732], [6.948, 7.802, 12.172], [4.723, 5.328, 10.394], [9.253, 4.505, 9.512], [0.379, 1.974, 11.061], [4.172, 0.146, 9.365], [3.23, 3.828, 13.576], [8.487, 4.142, 11.928], [10.244, 6.08, 11.455], [0.493, 8.352, 12.496], [0.42, 7.513, 11.092], [7.96, 9.428, 8.603], [1.588, 1.063, 11.641], [8.328, 10.098, 11.155], [6.523, 4.466, 6.111], [3.907, 4.44, 5.974], [3.986, 0.092, 6.22], [8.433, 8.922, 10.055], [1.427, 7.761, 6.145], [8.323, 10.082, 7.176], [5.874, 4.014, 12.382], [2.95, 8.432, 15.688], [5.176, 6.732, 6.212], [1.083, 5.178, 8.798], [6.45, 5.825, 8.33], [5.37, 0.556, 8.359], [7.157, 3.314, 20.232], [8.848, 1.896, 16.856], [7.33, 4.084, 22.392], [1.243, 2.126, 19.672], [9.126, 0.828, 18.877], [7.243, 4.558, 18.602], [7.331, 7.865, 23.771], [0.335, 6.618, 22.19], [3.83, 4.09, 22.402], [5.581, 5.2, 22.675], [3.829, 7.868, 23.777], [0.609, 7.964, 18.164], [5.581, -0.044, 22.684], [0.331, 4.089, 22.401], [9.08, 1.319, 24.164], [9.073, 2.829, 19.362], [2.08, 1.324, 24.171], [3.83, 2.62, 23.795], [5.581, 1.321, 24.161], [3.965, 8.249, 20.104], [7.611, 6.463, 19.798], [5.728, -0.09, 17.322], [2.081, 9.016, 24.208], [2.08, 3.768, 24.214], [5.123, 2.819, 19.801], [5.827, 5.13, 20.608], [9.077, 3.764, 24.213], [0.333, 9.343, 22.391], [3.823, 1.371, 22.208], [1.832, 3.898, 14.291], [2.079, 6.574, 24.155], [0.374, -0.137, 18.663], [7.329, 1.366, 22.206], [1.515, 1.874, 17.105], [8.216, 10.003, 17.763], [5.651, 7.352, 16.423], [8.789, 4.921, 20.634], [6.819, 8.572, 17.59], [0.005, 4.607, 17.886], [3.818, 6.619, 22.191], [10.318, 6.562, 17.052], [0.332, 7.866, 23.776], [5.583, 9.012, 24.203], [2.081, -0.038, 22.689], [7.331, 9.339, 22.385], [3.897, 6.328, 18.989], [6.114, 2.891, 16.401], [3.829, 9.343, 22.391], [8.634, 3.773, 17.388], [0.33, 2.619, 23.796], [5.241, 0.872, 19.028], [9.082, 6.569, 24.143], [0.152, 8.844, 20.049], [9.08, 5.2, 22.675], [2.08, 5.206, 22.68], [3.728, 7.044, 16.972], [5.102, 10.011, 20.39], [5.584, 3.766, 24.214], [4.31, 3.214, 14.709], [2.137, 8.85, 20.54], [5.579, 6.572, 24.142], [0.332, 1.371, 22.209], [7.33, 2.617, 23.792], [7.115, 1.437, 19.351], [9.233, 10.289, 20.58], [9.079, 9.009, 24.201], [7.744, 8.956, 15.557], [9.402, 8.991, 14.314], [9.082, -0.044, 22.684], [2.17, 4.931, 20.612], [7.329, 6.613, 22.187], [3.965, 4.556, 19.889], [7.333, 0.692, 15.96], [0.263, 4.062, 20.072], [3.709, 5.249, 12.95], [9.186, 7.535, 20.132], [7.532, 6.581, 15.242], [1.739, 9.74, 17.133], [3.176, 0.883, 18.577], [2.199, 8.946, 13.782], [2.914, 3.416, 18.404], [3.546, 8.674, 18.203], [1.933, 4.041, 16.39], [8.216, 7.0, 17.71], [4.261, 4.787, 16.563], [5.967, 6.56, 12.432], [0.568, 9.836, 15.045], [1.831, 6.14, 16.597], [6.159, 4.928, 14.936], [9.856, 7.362, 15.315], [5.285, 3.978, 15.701], [6.171, 7.833, 19.37], [2.17, 2.033, 18.493], [8.894, 5.038, 15.944]]}, "run_times": ["melt and quench of 2 cells with the learned potential PET-MAD, 64 runs (166 atoms): 2,109 to 5,119 s each on 4 vCPUs (AMD EPYC, Intel Xeon).", "r²SCAN relaxation, 128 runs (166 atoms): 110 to 1,414 s each on 16 vCPUs (AMD EPYC, Intel Xeon).", "HSE06 single point, 4 runs (166 atoms): 738 to 1,141 s each on 16 vCPUs (Intel Xeon)."]}